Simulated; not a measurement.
{"formula": "Ba4P3", "space_group": "Pbam", "property": "relaxed structure and formation energy", "method": {"name": "r²SCAN+rVV10", "program": "dft", "known_error": "On compounds with a large volume per atom in our tests, it missed measured formation enthalpies by 0.06 eV per atom and volumes by 1.7% on average. Its competing phases and elements may have used any of our builds. Put on one zero, their energies agreed within 0.13 meV per atom in nine of ten, but about one magnetic run in fifty ended in another state."}, "notes": ["A learned potential took the relaxation's first steps, and DFT finished it. No distortion of lower symmetry was looked for, except any that an order of spins or orbitals brings, so the crystal may be unstable against one.", "The hull is built from a list of measured and predicted phases of these elements, in the same method. Most of those were relaxed by a learned potential and then loosely by DFT, which in a few left the potential's cell as it was.", "A label such as Ba1 counts that element's sites, in the structure's order.", "The formation energy is relative to bcc Ba and black P (measured enthalpies usually start from red P or else from white P, which lies higher)."], "caution": "Some of these results are doubtful; see the notes after them.", "values": {"formation_energy_eV_per_atom": -1.281, "energy_above_hull_meV_per_atom": 0, "cohesive_energy_eV_per_atom": 4.07, "band_gap_eV": 0.94, "gap_is_direct": false, "least_direct_gap_eV": 1.05, "density_g_per_cm3": 4.55, "volume_Å3_per_atom": 33.46, "magnetic_order": "none", "dimensions_of_bonding": 3, "is_polar": false, "nearest_neighbours_Å": {"P–P": 2.26, "Ba–P": 3.1}, "neighbours": {"Ba1": "4 P (2 at 3.20 and 2 at 3.26 Å) [BaP₄, with angles of 93, 101 and 158°]", "Ba2": "6 P at 3.15 to 3.68 Å and 1 Ba at 3.49 Å", "Ba3": "6 P (5 at 3.24 to 3.40 and 1 at 3.84 Å) and 1 Ba at 3.49 Å", "Ba4": "4 P (2 at 3.10, 1 at 3.21 and 1 at 3.27 Å) [BaP₄, with angles of 89, 101 and 149°]", "Ba5": "6 P at 3.14 to 3.92 Å and 2 Ba at 3.85 and 3.93 Å [BaP₆ octahedron, uneven bonds, angles 79 to 112°]", "Ba6": "6 P (5 at 3.21 to 3.50 and 1 at 3.94 Å) and 1 Ba at 3.93 Å [1 more P at 4.42 Å]", "P1": "1 P at 2.29 Å and 8 Ba (6 at 3.24 to 3.38 and 2 at 3.92 Å)", "P2": "8 Ba at 3.26 to 3.84 Å", "P3": "1 P at 2.26 Å and 6 Ba (2 at 3.30, 2 at 3.31 and 2 at 3.32 Å)", "P4": "6 Ba (5 at 3.21 and 1 at 3.27 Å)", "P5": "8 Ba (7 at 3.10 to 3.50 and 1 at 3.94 Å)"}, "lowest_mixture_of_other_formulas": [{"formula": "Ba5P4", "space_group": "Cmce", "share_of_atoms": 0.643, "formation_energy_eV_per_atom": -1.291, "structure_is_from": "the Materials Project"}, {"formula": "Ba3P2", "space_group": "I-42d", "share_of_atoms": 0.357, "formation_energy_eV_per_atom": -1.259, "structure_is_from": "the Materials Project"}], "energy_above_that_mixture_meV_per_atom": -1}, "structure": {"cell": {"a": 12.553, "b": 13.217, "c": 11.294}, "sites": [["Ba", "4e", 0, 0, 0.1827], ["Ba", "4g", 0.1068, 0.2934, 0], ["Ba", "4g", 0.2255, 0.5829, 0], ["Ba", "4h", 0.1227, 0.1296, 0.5], ["Ba", "8i", 0.096, 0.7367, 0.2815], ["Ba", "8i", 0.172, 0.4336, 0.3182], ["P", "4f", 0, 0.5, 0.1014], ["P", "4g", 0.1371, 0.8609, 0], ["P", "4h", 0.0333, 0.5792, 0.5], ["P", "4h", 0.1373, 0.887, 0.5], ["P", "8i", 0.1648, 0.1785, 0.236]], "relaxed_in": "r²SCAN+rVV10", "before_relaxation": {"source": "a calculated one from the Materials Project", "space_group": "Pbam", "cell": {"a": 12.687, "b": 13.436, "c": 11.385}, "sites": [["Ba", "4e", 0, 0, 0.181], ["Ba", "4g", 0.1066, 0.2944, 0], ["Ba", "4g", 0.2252, 0.5824, 0], ["Ba", "4h", 0.1211, 0.1267, 0.5], ["Ba", "8i", 0.0979, 0.7364, 0.2834], ["Ba", "8i", 0.1704, 0.4324, 0.3187], ["P", "4f", 0, 0.5, 0.1005], ["P", "4g", 0.1394, 0.8637, 0], ["P", "4h", 0.0334, 0.5776, 0.5], ["P", "4h", 0.1382, 0.8869, 0.5], ["P", "8i", 0.1629, 0.1792, 0.2362]]}}, "notes_on_the_results": {"notes": ["Its formula gives only the ratio of its atoms. Judged by their distances, some form P2 groups.", "Through its 4 to 6 P, each Ba shares faces with 0 to 5 Ba, edges with 5 to 7 Ba, and corners with 13 to 17 Ba (Ba–P–Ba 77 to 154°).", "Learned potentials relaxed some other structures of this formula and put them higher, and DFT didn't calculate them, so one may still be lower. The nearest is in space group I-43d, and is estimated to lie about 55 meV per atom higher.", "The relaxed crystal is itself among the listed phases, one from the Materials Project, and the Materials Project or the COD lists a sample in its space group.", "No moments survive from a start with parallel spins.", "The band gap is indirect, from Γ to the zone-boundary point k = (0, 0, 0.5). At their nearest, the two edges' k-points lie 0.28 Å⁻¹ apart. The least direct gap lies at the zone-boundary point k = (0, 0, 0.5). Here k is in the reciprocal axes of the conventional cell.", "At its size, the gap in r²SCAN+rVV10 is typically 20 to 40% too narrow, by our tests, and can be under half the real one."]}, "run_times": {"relaxation_and_ground_state": ["The learned potential PET-MAD, first guess at the structure, which DFT may not use (56 atoms): 10 s on 4 vCPUs (Intel Xeon).", "r²SCAN+rVV10 single point, 2 runs (56 atoms): 34 s (24 k-points) and 44 s (8 k-points, spin-polarised) on 16 vCPUs (AMD EPYC).", "r²SCAN+rVV10 relaxation (56 atoms, 3×3×3 k-mesh, 5 steps): 55 s on 16 vCPUs (AMD EPYC).", "r²SCAN+rVV10 single point with band energies, 2 runs (56 atoms, 8 k-points): 45 s (bands at 16 k-points) and 69 s (bands at 34 k-points) on 16 vCPUs (AMD EPYC).", "Together these used 67 vCPU-minutes."]}}